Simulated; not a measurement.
{"formula": "SrGa2O4", "space_group": "P2_1/c", "property": "self-trapping of a carrier as a small polaron", "of": {"carrier": "electron"}, "method": {"name": "r²SCAN supercell at one k-point, searched from several distortions in PBEsol, with the carrier's self-interaction avoided by taking its energy from an orbital of the distorted, neutral cell and its forces from a run with a twentieth of it, and corrected for the cell's size", "program": "VASP 6.6.1, with our DFT code for the permittivities, and pydefect 0.10.1 for the correction", "known_error": "In 34 cases in oxides and halides, of which only three were free holes, it agreed with measurement on whether a carrier traps itself."}, "notes": ["A starting distortion around a single atom was calculated for Ga, and for no other element. A lower state may have been missed, since the starting structures covered three of the four sites of Ga.", "The remaining notes are on the crystal's structure and ground state.", "The gap in r²SCAN is typically 20 to 30% too narrow, by our tests."], "structure": {"cell": {"a": 8.387, "b": 8.99, "c": 10.687, "beta": 93.98}, "sites": [["Sr", "4e", 0.0041, 0.2119, 0.3692], ["Sr", "4e", 0.4639, 0.7374, 0.151], ["Ga", "4e", 0.1777, 0.0559, 0.1402], ["Ga", "4e", 0.2201, 0.5645, 0.3697], ["Ga", "4e", 0.2945, 0.1078, 0.6206], ["Ga", "4e", 0.3043, 0.5948, 0.8901], ["O", "4e", 0.0212, 0.0114, 0.8203], ["O", "4e", 0.1524, 0.2439, 0.076], ["O", "4e", 0.2173, 0.5647, 0.0419], ["O", "4e", 0.2261, 0.7495, 0.2926], ["O", "4e", 0.2594, 0.5859, 0.5395], ["O", "4e", 0.2829, 0.0792, 0.2983], ["O", "4e", 0.3516, 0.0585, 0.7859], ["O", "4e", 0.4903, 0.161, 0.5669]], "relaxed_in": "r²SCAN", "starting_structure": "a calculated one from the Materials Project"}, "values": {"trapping_energy_eV": 0.0}, "ground_state": {"method": "r²SCAN", "program": "our DFT code", "energy_above_hull_meV_per_atom": 0, "magnetic_order": "none"}, "notes_on_the_results": {"notes": ["The supercell has 112 atoms, and its images lie 12.3 Å apart. In that cell, at one mean-value k-point, away from Γ, VASP relaxed four starting distortions with PBEsol, in which none bound the electron, and then the likeliest of them with r²SCAN. In r²SCAN, at that k-point, the undistorted cell's lowest empty orbital is 57% on O, 37% on Ga and 7% on Sr, counting only what lies within spheres about the atoms, which would miss much of it if it is s-like. The electron's level is the energy of the lowest empty orbital of the distorted, neutral cell.", "A localised electron is only metastable, and costs 0.54 eV more than a free one at the conduction-band bottom. So the trapping energy is given as 0. Its level lies 1.29 eV below that edge, and the distortion costs 1.83 eV.", "37% of its orbital is on one Ga, with 32% in all on two O nearby. The Ga's 4 bonds to O, of 1.83 to 1.86 Å, lengthen by between 0.07 and 0.22 Å. The Ga moves 0.33 Å relative to those neighbours.", "These energies already include pydefect's correction for the cell's small size, mostly for the ions' polarisation beyond it. It lowers the electron's energy by 0.36 eV and deepens its level by 0.71 eV, but those parts depend on the supercell, and only the totals belong to the crystal. The correction uses a high-frequency permittivity of 3.1 to 3.2 by axis, and a static permittivity of 8.4 to 11.0 by axis."]}, "run_times": {"this_property": ["Our DFT code, r²SCAN single point (56 atoms, 12 k-points): 14 s on 16 vCPUs (AMD EPYC).", "Our DFT code, r²SCAN DFPT Γ-point phonons, permittivity and Born charges with their ground state (56 atoms, 12 k-points, further k-points of its own for the field's response): 7.0 min on 16 vCPUs (AMD EPYC).", "pydefect, finite-size charge corrections: 3 s on 4 vCPUs (AMD EPYC)."]}}